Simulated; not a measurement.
{"formula": "FeCr2O4", "space_group": "Fd-3m", "property": "the elastic constants, and the bulk, shear and Young's moduli", "method": {"name": "small strains, starting from the crystal as relaxed in revTPSS", "program": "VASP 6.6.1", "run_in": "revTPSS", "as_run": ["VASP strained the relaxed crystal, in revTPSS."], "in_general": "The cell is strained slightly along each independent direction, its atoms are relaxed, and the elastic constants are read from the stresses, in the ground state's own method and magnetic order. The moduli are Hill's means for a dense polycrystal at 0 K. They say how a perfect crystal gives at first, and nothing of when it yields or breaks. Our DFT code, VASP or ABINIT gives the forces and stresses, and our own scripts fit the constants to them. Outside our DFT code they also relax the atoms, and they correct VASP's stress for its cutoff."}, "notes": ["VASP strained the relaxed crystal, in revTPSS."], "values": {"bulk_modulus_in_GPa": null, "shear_modulus_in_GPa": null, "Young's_modulus_in_GPa": null}, "structure": {"origin_choice": 2, "cell": {"a": 8.347}, "sites": [["Fe", "8a", 0.125, 0.125, 0.125], ["Cr", "16d", 0.5, 0.5, 0.5], ["O", "32e", 0.2612, 0.2612, 0.2612]], "relaxed_in": "revTPSS", "starting_structure": "a measured one from the Crystallography Open Database"}, "notes_on_the_results": {"notes": ["Stiffness: no result. A strained cell's calculation didn't finish."]}, "run_times": {"this_calculation": ["The learned potential PET-OMat, finite-difference Hessian to precondition DFT's relaxation (28 atoms): 19 s on 4 vCPUs (AMD EPYC).", "VASP, revTPSS relaxation in a fixed cell for the elastic constants, unfinished (28 atoms, 700 k-points, spin-polarised): 5.0 h on 32 vCPUs (AMD EPYC).", "Together these used 160 vCPU-hours."]}}